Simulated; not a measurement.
{"formula": "YSc3O6", "space_group": "P2_1/m", "property": "infrared spectrum", "method": {"name": "r²SCAN, from the harmonic vibrations at Γ and the Born charges", "program": "dft", "known_error": "In our tests of r²SCAN on 200 measured infrared and Raman lines of 41 crystals, half of the frequencies were within 1.6% and nine in ten within 7%, soft ones worst, but no intensity was compared with a measurement."}, "notes": ["By symmetry, the optical modes are 20Ag + 10Bg, seen in Raman spectra alone; and 9Au + 18Bu, seen in infrared spectra alone.", "The lines are at their harmonic, transverse frequencies. Stability away from Γ wasn't calculated. Intensities are areas, averaged over directions and for a mole of the formula as it's written. A relative one has the largest as 100, and is null where symmetry forbids the line. Brackets give the direction of the field that is absorbed. Only the main shares of the kinetic energy are given. A line with no motion named may still stretch bonds.", "The remaining notes are on the crystal's structure and ground state.", "The gap in r²SCAN is typically 20 to 30% too narrow, by our tests."], "structure": {"cell": {"a": 8.65, "b": 3.183, "c": 8.791, "beta": 108.04}, "sites": [["Y", "2e", 0.0567, 0.25, 0.1948], ["Sc", "2e", 0.1676, 0.25, 0.5907], ["Sc", "2e", 0.4519, 0.25, 0.3308], ["Sc", "2e", 0.677, 0.25, 0.0091], ["O", "2e", 0.1179, 0.25, 0.9559], ["O", "2e", 0.3975, 0.25, 0.5584], ["O", "2e", 0.465, 0.25, 0.102], ["O", "2e", 0.7219, 0.25, 0.7703], ["O", "2e", 0.7949, 0.25, 0.2573], ["O", "2e", 0.9243, 0.25, 0.5924]], "relaxed_in": "r²SCAN", "starting_structure": "a calculated one from the Alexandria database"}, "values": {"infrared_active_lines": 27, "strongest_line_cm-1": 294, "its_intensity_km_per_mol": 2357, "total_intensity_km_per_mol": 10490, "highest_polar_longitudinal_frequency_cm-1": 718, "lines": [{"frequency_cm-1": 93, "symmetry": "Au (∥ b)", "relative_intensity": 0, "raman_active": false, "kinetic_energy": "Sc 47%, Y 34%, O 19%"}, {"frequency_cm-1": 120, "symmetry": "Bg", "relative_intensity": null, "raman_active": true, "kinetic_energy": "Y 85%"}, {"frequency_cm-1": 136, "symmetry": "Au (∥ b)", "relative_intensity": 0, "raman_active": false, "kinetic_energy": "Sc 59%, Y 25%, O 16%"}, {"frequency_cm-1": 137, "symmetry": "Ag", "relative_intensity": null, "raman_active": true, "kinetic_energy": "Y 58%, Sc 35%"}, {"frequency_cm-1": 153, "symmetry": "Bu (⊥ b)", "relative_intensity": 0, "raman_active": false, "kinetic_energy": "Sc 43%, Y 42%"}, {"frequency_cm-1": 155, "symmetry": "Au (∥ b)", "relative_intensity": 0, "raman_active": false, "kinetic_energy": "Sc 83%"}, {"frequency_cm-1": 161, "symmetry": "Bg", "relative_intensity": null, "raman_active": true, "kinetic_energy": "Sc 78%"}, {"frequency_cm-1": 171, "symmetry": "Bg", "relative_intensity": null, "raman_active": true, "kinetic_energy": "Sc 87%"}, {"frequency_cm-1": 173, "symmetry": "Bu (⊥ b)", "relative_intensity": 0, "raman_active": false, "kinetic_energy": "Sc 68%, Y 19%"}, {"frequency_cm-1": 180, "symmetry": "Ag", "relative_intensity": null, "raman_active": true, "kinetic_energy": "Sc 67%, O 20%"}, {"frequency_cm-1": 205, "symmetry": "Bg", "relative_intensity": null, "raman_active": true, "kinetic_energy": "Sc 93%"}, {"frequency_cm-1": 208, "symmetry": "Bu (⊥ b)", "relative_intensity": 6, "raman_active": false, "kinetic_energy": "O 47%, Sc 37%, Y 16%"}, {"frequency_cm-1": 209, "symmetry": "Ag", "relative_intensity": null, "raman_active": true, "kinetic_energy": "Y 49%, Sc 36%"}, {"frequency_cm-1": 228, "symmetry": "Ag", "relative_intensity": null, "raman_active": true, "kinetic_energy": "Sc 50%, Y 25%, O 25%"}, {"frequency_cm-1": 256, "symmetry": "Bu (⊥ b)", "relative_intensity": 5, "raman_active": false, "kinetic_energy": "O 43%, Sc 34%, Y 24%"}, {"frequency_cm-1": 257, "symmetry": "Ag", "relative_intensity": null, "raman_active": true, "kinetic_energy": "O 53%, Sc 43%"}, {"frequency_cm-1": 264, "symmetry": "Bu (⊥ b)", "relative_intensity": 24, "raman_active": false, "kinetic_energy": "Sc 39%, O 38%, Y 23%"}, {"frequency_cm-1": 267, "symmetry": "Ag", "relative_intensity": null, "raman_active": true, "kinetic_energy": "O 41%, Sc 34%, Y 26%"}, {"frequency_cm-1": 279, "symmetry": "Au (∥ b)", "relative_intensity": 23, "raman_active": false, "kinetic_energy": "O 84%, Sc 15%", "motion": "stretches Sc–O"}, {"frequency_cm-1": 288, "symmetry": "Bu (⊥ b)", "relative_intensity": 67, "raman_active": false, "kinetic_energy": "O 79%, Sc 17%", "motion": "stretches Sc–O"}, {"frequency_cm-1": 293, "symmetry": "Ag", "relative_intensity": null, "raman_active": true, "kinetic_energy": "Sc 67%, O 30%"}, {"frequency_cm-1": 294, "symmetry": "Au (∥ b)", "relative_intensity": 100, "raman_active": false, "kinetic_energy": "O 81%", "motion": "stretches Sc–O"}, {"frequency_cm-1": 301, "symmetry": "Bu (⊥ b)", "relative_intensity": 29, "raman_active": false, "kinetic_energy": "Sc 53%, O 45%"}, {"frequency_cm-1": 325, "symmetry": "Ag", "relative_intensity": null, "raman_active": true, "kinetic_energy": "Sc 56%, O 35%"}, {"frequency_cm-1": 325, "symmetry": "Bg", "relative_intensity": null, "raman_active": true, "kinetic_energy": "O 93%", "motion": "stretches Sc–O"}, {"frequency_cm-1": 343, "symmetry": "Bu (⊥ b)", "relative_intensity": 37, "raman_active": false, "kinetic_energy": "O 72%, Sc 27%"}, {"frequency_cm-1": 345, "symmetry": "Bu (⊥ b)", "relative_intensity": 2, "raman_active": false, "kinetic_energy": "Sc 51%, O 49%"}, {"frequency_cm-1": 348, "symmetry": "Au (∥ b)", "relative_intensity": 7, "raman_active": false, "kinetic_energy": "O 90%", "motion": "stretches Sc–O"}, {"frequency_cm-1": 350, "symmetry": "Bg", "relative_intensity": null, "raman_active": true, "kinetic_energy": "O 99%"}, {"frequency_cm-1": 351, "symmetry": "Ag", "relative_intensity": null, "raman_active": true, "kinetic_energy": "O 84%, Sc 15%", "motion": "stretches Sc–O"}, {"frequency_cm-1": 364, "symmetry": "Ag", "relative_intensity": null, "raman_active": true, "kinetic_energy": "O 85%", "motion": "stretches Sc–O"}, {"frequency_cm-1": 365, "symmetry": "Bg", "relative_intensity": null, "raman_active": true, "kinetic_energy": "O 96%"}, {"frequency_cm-1": 374, "symmetry": "Bu (⊥ b)", "relative_intensity": 46, "raman_active": false, "kinetic_energy": "O 59%, Sc 40%", "motion": "stretches Sc–O"}, {"frequency_cm-1": 379, "symmetry": "Ag", "relative_intensity": null, "raman_active": true, "kinetic_energy": "O 74%, Sc 26%", "motion": "stretches Sc–O"}, {"frequency_cm-1": 396, "symmetry": "Au (∥ b)", "relative_intensity": 2, "raman_active": false, "kinetic_energy": "O 90%", "motion": "stretches Sc–O"}, {"frequency_cm-1": 406, "symmetry": "Ag", "relative_intensity": null, "raman_active": true, "kinetic_energy": "O 66%, Sc 31%"}, {"frequency_cm-1": 408, "symmetry": "Bu (⊥ b)", "relative_intensity": 30, "raman_active": false, "kinetic_energy": "O 77%, Sc 22%", "motion": "stretches Sc–O"}, {"frequency_cm-1": 414, "symmetry": "Bu (⊥ b)", "relative_intensity": 12, "raman_active": false, "kinetic_energy": "O 73%, Sc 25%", "motion": "stretches Sc–O"}, {"frequency_cm-1": 417, "symmetry": "Bg", "relative_intensity": null, "raman_active": true, "kinetic_energy": "O 96%", "motion": "stretches Sc–O"}, {"frequency_cm-1": 429, "symmetry": "Au (∥ b)", "relative_intensity": 7, "raman_active": false, "kinetic_energy": "O 86%", "motion": "stretches Sc–O"}, {"frequency_cm-1": 444, "symmetry": "Ag", "relative_intensity": null, "raman_active": true, "kinetic_energy": "O 52%, Sc 45%"}, {"frequency_cm-1": 452, "symmetry": "Bu (⊥ b)", "relative_intensity": 12, "raman_active": false, "kinetic_energy": "O 93%", "motion": "stretches Sc–O"}, {"frequency_cm-1": 453, "symmetry": "Bg", "relative_intensity": null, "raman_active": true, "kinetic_energy": "O 90%", "motion": "stretches Sc–O"}, {"frequency_cm-1": 460, "symmetry": "Au (∥ b)", "relative_intensity": 20, "raman_active": false, "kinetic_energy": "O 91%", "motion": "stretches Sc–O"}, {"frequency_cm-1": 472, "symmetry": "Ag", "relative_intensity": null, "raman_active": true, "kinetic_energy": "O 98%"}, {"frequency_cm-1": 494, "symmetry": "Bg", "relative_intensity": null, "raman_active": true, "kinetic_energy": "O 94%", "motion": "stretches Sc–O"}, {"frequency_cm-1": 495, "symmetry": "Ag", "relative_intensity": null, "raman_active": true, "kinetic_energy": "O 76%, Sc 23%"}, {"frequency_cm-1": 510, "symmetry": "Bu (⊥ b)", "relative_intensity": 0, "raman_active": false, "kinetic_energy": "O 97%", "motion": "stretches Sc–O"}, {"frequency_cm-1": 514, "symmetry": "Ag", "relative_intensity": null, "raman_active": true, "kinetic_energy": "O 85%", "motion": "stretches Sc–O"}, {"frequency_cm-1": 545, "symmetry": "Ag", "relative_intensity": null, "raman_active": true, "kinetic_energy": "O 93%", "motion": "stretches Sc–O"}, {"frequency_cm-1": 585, "symmetry": "Bu (⊥ b)", "relative_intensity": 1, "raman_active": false, "kinetic_energy": "O 96%"}, {"frequency_cm-1": 587, "symmetry": "Ag", "relative_intensity": null, "raman_active": true, "kinetic_energy": "O 87%", "motion": "stretches Sc–O"}, {"frequency_cm-1": 610, "symmetry": "Bu (⊥ b)", "relative_intensity": 2, "raman_active": false, "kinetic_energy": "O 79%, Sc 19%", "motion": "stretches Sc–O"}, {"frequency_cm-1": 617, "symmetry": "Bu (⊥ b)", "relative_intensity": 2, "raman_active": false, "kinetic_energy": "O 77%, Sc 20%", "motion": "stretches Sc–O"}, {"frequency_cm-1": 645, "symmetry": "Bu (⊥ b)", "relative_intensity": 6, "raman_active": false, "kinetic_energy": "O 91%", "motion": "stretches Sc–O"}, {"frequency_cm-1": 665, "symmetry": "Ag", "relative_intensity": null, "raman_active": true, "kinetic_energy": "O 89%", "motion": "stretches Sc–O"}, {"frequency_cm-1": 681, "symmetry": "Ag", "relative_intensity": null, "raman_active": true, "kinetic_energy": "O 85%", "motion": "stretches Sc–O"}]}, "ground_state": {"method": "r²SCAN", "program": "dft", "energy_above_hull_meV_per_atom": 42, "magnetic_order": "none"}, "notes_on_the_results": {"notes": ["The Born charges, as means over directions and each element's atoms, are 3.78 for Y, 3.81 for Sc and −2.53 for O."]}, "run_times": {"this_property": ["r²SCAN DFPT Γ-point phonons, permittivity and Born charges with their ground state (20 atoms, 48 k-points, 48-point k-mesh for the density and further k-points of its own for the field's response): 5 s on one H100 GPU."]}}